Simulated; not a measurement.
{"formula": "TiCoBi", "space_group": "F-43m", "property": "Seebeck coefficient against doping and temperature", "of": {"carriers": "holes"}, "method": {"name": "Boltzmann equation at a constant relaxation time, on r²SCAN's bands with spin–orbit coupling", "program": "The DFT code and BoltzTraP2 26.3.1", "known_error": "In our tests on 18 doped crystals with gaps under 1 eV in r²SCAN, it missed 76 measured coefficients by 24 μV/K in the median, and nine in ten by under 100."}, "notes": ["BoltzTraP2 interpolated the bands from 128 k-points that symmetry leaves distinct, and misses further points near the edges by about 2 meV.", "In an intermetallic compound of a transition metal, HSE06 can make the gap far too wide.", "Each mass is that of one parabolic band with as many holes and the same conductivity or Seebeck coefficient. Those are of the holes alone, and count the undoped crystal's own among them.", "While one sign of carrier conducts, the coefficient depends on how the relaxation time changes with energy, and not on its length. The second set of values has scattering in proportion to the density of states, which in doped crystals missed measurements by more, nearly always falling short, and sometimes had the wrong sign.", "Doping only moves the Fermi level in the static crystal's bands, which is crude at 10²¹ per cm³. Phonon drag and polarons are left out, and whether the crystal can be so doped or so heated isn't calculated.", "The remaining notes are on the crystal's structure and ground state.", "r²SCAN puts the magnetic metals Cr, Fe and Co too low in energy beside many of their compounds, so one that has been made can seem unstable, most of all where that element is among its competing phases."], "caution": "Some of these results are doubtful; see the notes after them.", "structure": {"cell": {"a": 5.987}, "sites": [["Ti", "4a", 0, 0, 0], ["Co", "4c", 0.25, 0.25, 0.25], ["Bi", "4b", 0.5, 0.5, 0.5]], "relaxed_in": "r²SCAN", "starting_structure": "a calculated one, made by putting other elements into a structure from the Materials Project or the Crystallography Open Database and relaxing it with the learned potential PET-OMat"}, "values": {"net_doping_per_cm3": [1e+18, 1e+19, 1e+20, 1e+21], "seebeck_coefficient_microvolt_per_K": {"300 K": [620, 423, 237, 118], "600 K": [764, 569, 375, 206], "900 K": [249, 596, 449, 262]}, "seebeck_coefficient_with_scattering_by_density_of_states_microvolt_per_K": {"300 K": [540, 343, 159, 27], "600 K": [648, 452, 258, 95], "900 K": [223, 488, 333, 155]}, "conductivity_over_relaxation_time_1e18_per_ohm_m_s": {"300 K": [0.021, 0.21, 2.0, 19], "600 K": [0.019, 0.19, 1.8, 17], "900 K": [0.064, 0.17, 1.6, 16]}, "undoped_seebeck_coefficient_microvolt_per_K": {"600 K": 162, "900 K": 96}, "undoped_seebeck_coefficient_with_scattering_by_density_of_states_microvolt_per_K": {"600 K": 323, "900 K": 92}, "undoped_conductivity_over_relaxation_time_1e18_per_ohm_m_s": {"600 K": 0.0013, "900 K": 0.061}, "undoped_carriers_of_each_sign_per_cm3": {"600 K": 4.1e+16, "900 K": 2.1e+18}, "fermi_level_below_the_valence_band_top_eV": {"300 K": [-0.12, -0.06, 0.01, 0.12], "600 K": [-0.3, -0.19, -0.06, 0.08], "900 K": [-0.46, -0.35, -0.17, 0.02]}, "conductivity_mass_in_electron_masses": {"300 K": [1.4, 1.4, 1.4, 1.5], "600 K": [1.5, 1.5, 1.5, 1.6], "900 K": [1.7, 1.7, 1.7, 1.8]}, "seebeck_mass_in_electron_masses": {"300 K": [2.7, 2.7, 2.8, 4.4], "600 K": [4.2, 4.2, 4.3, 5.1], "900 K": [5.1, 5.1, 5.1, 5.4]}, "highest_power_factor_over_relaxation_time_1e10_W_per_m_K2_s": {"300 K": 26, "600 K": 74, "900 K": 110}, "doping_at_that_power_factor_per_cm3": {"300 K": 1e+21, "600 K": 1e+21, "900 K": 1e+21}, "seebeck_coefficient_at_that_power_factor_microvolt_per_K": {"300 K": 118, "600 K": 206, "900 K": 262}, "gap_of_these_bands_eV": 0.98}, "ground_state": {"method": "r²SCAN", "program": "dft", "energy_above_hull_meV_per_atom": 1, "magnetic_order": "none"}, "notes_on_the_results": {"notes": ["The undoped crystal's own electrons and holes change the coefficient by 10 μV/K or more up to 10¹⁹ per cm³ at 900 K, and the second set's often at heavier doping and lower temperature too. Those values hang on the gap, and on giving electrons and holes the same relaxation time. HSE06 gives these bands a gap of 1.10 eV.", "The bands have a gap of 0.98 eV, against a gap of 1.01 eV without spin–orbit coupling.", "Within 0.3 eV of their top, the valence bands have maxima at Γ (one valley, shared by 2 bands), at L (4 valleys, 0.12 eV lower), at Γ (one valley, 0.15 eV lower) and at L (4 valleys, 0.24 eV lower). Valleys with a barrier of under 15 meV between them count as one.", "The undoped values hang on the gap, and the coefficient above all on the assumption that electrons and holes have the same relaxation time. At 600 K they hold only for a perfect crystal, since a real one's defects can outnumber so few carriers. At 300 K the gap is too wide for the sums to give them.", "The highest power factor is sought among the dopings of 10¹⁷ to 10²¹ per cm³ that give the coefficient the carriers' own sign, and leave the Fermi level within 0.5 eV of the gap. At 300, 600 and 900 K it is still rising at one of those limits.", "The remaining notes are on the crystal's structure and ground state.", "Spin–orbit coupling narrows the gap in r²SCAN little, if at all. In our tests on such compounds of Pb, Bi or Po, that gap was typically 20 to 30% narrower than HSE06's, which may itself be too wide."]}, "run_times": {"this_property": ["r²SCAN+SOC single point with band energies, 3 runs (3 atoms, 6×6×6 k-mesh): from 16 s (bands at 21 k-points) to 36 s (bands at 112 k-points) on 4 vCPUs (Intel Xeon), summing to 70 s.", "BoltzTraP2, band interpolation and Boltzmann transport (3 atoms, 14 bands, 128 irreducible k-points): 17 s on 4 vCPUs (AMD EPYC).", "BoltzTraP2, band interpolation and search for valleys (3 atoms, 14 bands, 128 irreducible k-points): 6 s on 4 vCPUs (AMD EPYC).", "Together these used 6.2 vCPU-minutes."]}}